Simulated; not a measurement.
{"material": "ZnO with Na on 8.33% of the cation sites and In on 8.33% of the cation sites, stress-free", "series": ["ZnO with 4 Na on cation sites and 4 X on cation sites, in a cell of 48 formula units, stress-free: the element X changes", "ZnO with n Na on cation sites and n In on cation sites, in a cell of 48 formula units, stress-free: the number n changes"], "method": "Plane-wave PAW DFT in our DFT code, with static nuclei, in a neutral periodic cell of 48 formula units, Zn40Na4In4O48. Structures were searched with the learned potential PET-MAD, which also proposed the steps, and relaxed on r²SCAN+rVV10's forces at the k-point (¼, ¼, ¼). Values in r²SCAN, PBEsol and LDA are each relaxed again in that functional, on its own lattice, and HSE06's are single points on the r²SCAN+rVV10 structures. Energies, gaps and charges are taken on four k-points that include Γ, after a search for lower electronic states, which also tries spin in the main method, and in the others if the gap is narrow. A gap is between the last filled and the first empty level there, a defect's included. The smooth cutoff is centred at 570 eV, or 510 eV in HSE06. The cell's size and c/a are free, and it keeps its hexagonal shape. The cations are in one fixed quasi-random arrangement. Coordinations are Hoppe's effective ones, with their weighted bond lengths. The dopants' and vacancies' sites aren't searched again in the reversed state, so it can differ in energy. Uniform reversal is a climbing elastic band on which the columns of atoms along c are held in step. The atoms are otherwise free. A barrier is its top over the starting state. That top wasn't tested for a second unstable direction, so a lower way may lie beside it. The polarisation is half the charge that a reversal moves along c, by Berry phases. Those phases, and the images' and the reversed state's energies, are at (¼, ¼, ¼). The steepest slope is the field along c at which the band's own path would run downhill throughout. Nothing is relaxed in a field, so it only estimates the intrinsic coercive field. Real films switch by nuclei and moving walls, at lower fields. The free path holds no atoms, and its barrier depends on the cell's size. It was searched with PET-MAD, on which its way between the saddles rests. The other methods have only the saddle that is highest in the main one.", "known_errors": ["The checks against measurements give mean differences, for r²SCAN+rVV10 unless another method is named. Our marks were set beforehand. A value's is in brackets, and changes between compositions or stresses have to be within 50% of their size, with 80% going the right way.", "The polarisation, against the remanent one of AlScN, AlBN, AlYN, AlGdN, GaScN and ZnMgO films: 7% off on 15 values (mark 10%); the changes are 37% off; 6 of 6 go the right way. This met our marks.", "The steepest slope of a uniform reversal's energy against its polarisation, in stress-free cells, against alloy films' coercive fields: 4.0 times as large on 9 values (mark 50%). This missed our marks. In clamped AlScN it's 6 times. Films switch by nuclei and moving walls.", "That slope's relative changes, against those of coercive fields: the changes are 39% off; 12 of 14 go the right way. This met our marks.", "Barriers have no measured values. Other dopants weren't checked, nor the effects of vacancies.", "VASP's r²SCAN+rVV10 differs by 1% on 6 barriers (of 228 meV per formula unit on average).", "In undoped crystals, on 24 barriers (of 409 meV per formula unit on average), the differences from the RPA are 3% for r²SCAN+rVV10, 4% for r²SCAN, 8% for PBEsol, 4% for LDA and 2% for HSE06.", "The free path is searched twice, the second time harder, and the lower sound one is kept. ", "Our DFT code warns that the Berry phases' mesh is coarse, but 2×2×4 k-points changed 7 polarisations by 0.2% at most.", "Another quasi-random arrangement of the dopants changed 12 uniform barriers by 4% on average, and 19 meV per formula unit at most."], "starting_state": {"r²SCAN+rVV10": {"a_A": 3.288, "c_A": 5.221, "c_over_a": 1.588, "mean_u": 0.3855, "least_and_most_buckling_of_a_column_A": [0.33, 0.68], "volume_per_cation_site_A3": 24.43, "by_element": {"Zn": {"coordination": 3.9, "bond_A": 1.968, "bader_charge_e": 1.28}, "Na": {"coordination": 3.9, "bond_A": 2.207, "bader_charge_e": 0.86}, "In": {"coordination": 4.1, "bond_A": 2.074, "bader_charge_e": 1.84}, "O": {"coordination": 3.8, "bond_A": 1.986, "bader_charge_e": -1.29}}}, "gap_eV": {"r²SCAN+rVV10": 0.82, "HSE06": 2.04}}, "uniform_reversal": {"by the layered hexagonal structure": {"motion": "Each buckled layer flattens, and buckles the other way.", "barrier_meV_per_formula_unit": {"r²SCAN+rVV10": 59.4, "r²SCAN": 70.5, "PBEsol": 76.4, "LDA": 73.7, "HSE06": 83.3}, "polarisation_uC_per_cm2": {"r²SCAN+rVV10": 77.5, "r²SCAN": 77.6, "PBEsol": 79.1, "LDA": 80.8}, "steepest_slope_as_a_field_there_and_back_MV_per_cm": {"r²SCAN+rVV10": [11.2, 9.2], "r²SCAN": [12.5, 10.5], "PBEsol": [13.1, 11.1], "LDA": [13.1, 11.1]}, "reversed_state's_energy_meV_per_formula_unit": {"r²SCAN+rVV10": 6.4, "r²SCAN": 7.0, "PBEsol": 7.1, "LDA": 6.5}, "r²SCAN+rVV10": {"anions'_mean_travel_against_the_cations_A": 1.175, "effective_charge_of_an_anion_over_that_travel_e": -2.01, "images": {"charge_switched_uC_per_cm2": [0.0, 5.4, 12.4, 21.6, 33.8, 49.6, 66.6, 97.4, 116.6, 130.4, 140.9, 148.8, 155.0], "energy_meV_per_formula_unit": [0.0, 4.2, 15.4, 30.6, 46.3, 57.2, 59.8, 57.7, 49.1, 34.8, 20.4, 10.2, 6.4], "largest_force_left_eV_per_A": 0.03}}, "top": {"r²SCAN+rVV10": {"a_A": 3.464, "c_A": 4.494, "c_over_a": 1.297, "mean_u": 0.4847, "least_and_most_buckling_of_a_column_A": [0.03, 0.09], "volume_per_cation_site_A3": 23.35, "by_element": {"Zn": {"coordination": 4.3, "bond_A": 2.021, "bader_charge_e": 1.3}, "Na": {"coordination": 4.8, "bond_A": 2.224, "bader_charge_e": 0.85}, "In": {"coordination": 4.8, "bond_A": 2.104, "bader_charge_e": 1.88}, "O": {"coordination": 4.3, "bond_A": 2.04, "bader_charge_e": -1.31}}}, "gap_eV": {"r²SCAN+rVV10": 1.05, "HSE06": 2.22}}}}, "lowest_free_path_found": {"search": "PET-MAD relaxed 10 paths, towards 1 reversed state. The one that was kept, by its r²SCAN+rVV10 top, began as the route by the layered hexagonal structure, taken by single columns. It has 15 high summits in PET-MAD, of which r²SCAN+rVV10 refined 2.", "barrier_meV_per_formula_unit": {"r²SCAN+rVV10": 55.4, "r²SCAN": 51.7, "PBEsol": 49.7, "LDA": 56.2, "HSE06": 49.4}, "r²SCAN+rVV10": {"barrier_eV_per_cell": 2.66, "barrier_over_the_lowest_uniform_one": 0.93, "columns_at_the_top": {"under a fifth of the way": 8, "on their way": 2, "over four fifths of the way": 14}}, "top": {"r²SCAN+rVV10": {"a_A": 3.327, "c_A": 5.161, "c_over_a": 1.551, "mean_u": 0.526, "least_and_most_buckling_of_a_column_A": [-0.62, 0.63], "volume_per_cation_site_A3": 24.74, "by_element": {"Zn": {"coordination": 3.8, "bond_A": 1.963, "bader_charge_e": 1.28}, "Na": {"coordination": 3.9, "bond_A": 2.218, "bader_charge_e": 0.86}, "In": {"coordination": 4.3, "bond_A": 2.091, "bader_charge_e": 1.86}, "O": {"coordination": 3.8, "bond_A": 1.983, "bader_charge_e": -1.3}}}, "gap_eV": {"r²SCAN+rVV10": 0.91, "HSE06": 2.15}}}, "changes": {"from": "ZnO, stress-free", "the barrier to uniform reversal by the layered hexagonal structure, in meV per formula unit": {"r²SCAN+rVV10": -48.2, "r²SCAN": -48.3, "PBEsol": -45.3, "LDA": -50.7, "HSE06": -47.9, "methods_agree_on_the_sign": "yes"}, "the barrier on the lowest free path found, in meV per formula unit": {"r²SCAN+rVV10": -11.5, "r²SCAN": -10.2, "PBEsol": -10.1, "LDA": -11.0, "HSE06": -6.3, "methods_agree_on_the_sign": "yes"}, "the polarisation that reverses by the layered hexagonal structure, in μC/cm²": {"r²SCAN+rVV10": -7.9, "r²SCAN": -7.3, "PBEsol": -6.5, "LDA": -7.5, "methods_agree_on_the_sign": "yes"}}, "r²SCAN+rVV10_structure_at_the_top_by_the_layered_hexagonal_structure": {"cell_A": [[10.392, 0.0, 0.0], [0.0, 12.0, 0.0], [0.0, 0.0, 8.988]], "fractional_positions": {"Zn": "0.0042 0.9996 0.9747; 0.1671 0.2437 0.9747; 0.0022 0.1625 0.2259; 0.1632 0.4093 0.2165; 0.9953 0.9986 0.4751; 0.1609 0.2467 0.4758; 0.9983 0.1644 0.7247; 0.1588 0.4069 0.7344; 0.0051 0.5021 0.9689; 0.1627 0.7572 0.9581; 0.0029 0.6696 0.2255; 0.1673 0.9236 0.2321; 0.9980 0.5013 0.4830; 0.1588 0.7542 0.4917; 0.9986 0.6654 0.7265; 0.1657 0.9242 0.7178; 0.3306 0.0024 0.9741; 0.4960 0.2500 0.9659; 0.3336 0.1676 0.2318; 0.5009 0.4076 0.2190; 0.5052 0.2466 0.4838; 0.3320 0.1638 0.7177; 0.3324 0.4954 0.9696; 0.4963 0.7538 0.9548; 0.4986 0.9264 0.2237; 0.5053 0.7550 0.4957; 0.5010 0.9252 0.7265; 0.8356 0.2444 0.9692; 0.6621 0.1622 0.2151; 0.6692 0.9993 0.4743; 0.8305 0.2427 0.4812; 0.6666 0.1617 0.7348; 0.8377 0.4128 0.7311; 0.6633 0.4983 0.9573; 0.8432 0.7521 0.9694; 0.8337 0.9232 0.2167; 0.6700 0.5004 0.4947; 0.8391 0.7555 0.4815; 0.6762 0.6723 0.7319; 0.8335 0.9201 0.7334", "Na": "0.3345 0.0040 0.4734; 0.5052 0.4118 0.7300; 0.3314 0.6703 0.7273; 0.6657 0.0000 0.9743", "In": "0.3279 0.6708 0.2187; 0.3317 0.4922 0.4851; 0.8358 0.4121 0.2210; 0.6692 0.6713 0.2210", "O": "0.0001 0.0017 0.2173; 0.1632 0.2471 0.2145; 0.9972 0.1660 0.4687; 0.1540 0.4130 0.4576; 0.9974 0.0026 0.7164; 0.1621 0.2462 0.7201; 0.9995 0.1662 0.9660; 0.1661 0.4143 0.9758; 0.0050 0.5045 0.2154; 0.1584 0.7573 0.2121; 0.9990 0.6632 0.4670; 0.1524 0.9118 0.4655; 0.9992 0.4981 0.7212; 0.1501 0.7592 0.7219; 0.0023 0.6639 0.9687; 0.1659 0.9187 0.9687; 0.3313 0.0040 0.2107; 0.4995 0.2467 0.2159; 0.3317 0.1889 0.4665; 0.5114 0.4170 0.4569; 0.3315 0.0002 0.7255; 0.5011 0.2334 0.7180; 0.3319 0.1695 0.9675; 0.4983 0.4198 0.9803; 0.3310 0.4942 0.2233; 0.4991 0.7571 0.2123; 0.3330 0.6702 0.4602; 0.5126 0.9102 0.4641; 0.3150 0.4893 0.7124; 0.5184 0.7554 0.7223; 0.3302 0.6625 0.9798; 0.4851 0.9112 0.9685; 0.6681 0.9997 0.2248; 0.8353 0.2415 0.2181; 0.6681 0.1671 0.4620; 0.8336 0.4152 0.4625; 0.6711 0.0002 0.7085; 0.8333 0.2513 0.7171; 0.6668 0.1835 0.9711; 0.8368 0.4169 0.9757; 0.6633 0.4981 0.2121; 0.8422 0.7542 0.2185; 0.6705 0.6646 0.4609; 0.8344 0.9153 0.4639; 0.6869 0.5094 0.7246; 0.8377 0.7521 0.7166; 0.6705 0.6675 0.9765; 0.8485 0.9104 0.9690"}}, "run_times": ["one route's r²SCAN+rVV10 relaxations and elastic bands in our DFT code, with starts and steps from PET-MAD (96 atoms): 716 s on 8 vCPUs (AMD EPYC 9755).", "a search for paths with PET-MAD, and its r²SCAN+rVV10 saddles in our DFT code, 2 runs (96 atoms): 2,739 to 4,338 s each on 16 vCPUs (AMD EPYC 9755, Intel Xeon 6975P-C).", "r²SCAN+rVV10 single points in our DFT code, with a search for lower electronic states and Bader charges (96 atoms): 829 s on 8 vCPUs (AMD EPYC 9755).", "the phases, bands and saddle relaxed again in r²SCAN, in our DFT code, with steps from PET-MAD (96 atoms): 524 s on 8 vCPUs (AMD EPYC 9755).", "r²SCAN single points in our DFT code, with a search for lower electronic states (96 atoms): 177 s on 8 vCPUs (AMD EPYC 9755).", "the phases, bands and saddle relaxed again in PBEsol, in our DFT code, with steps from PET-MAD (96 atoms): 469 s on 8 vCPUs (AMD EPYC 9755).", "PBEsol single points in our DFT code, with a search for lower electronic states (96 atoms): 771 s on 8 vCPUs (AMD EPYC 9755).", "the phases, bands and saddle relaxed again in LDA, in our DFT code, with steps from PET-MAD (96 atoms): 818 s on 8 vCPUs (AMD EPYC 9755).", "LDA single points in our DFT code, with a search for lower electronic states (96 atoms): 720 s on 8 vCPUs (AMD EPYC 9755).", "HSE06 single points in our DFT code, with a search for lower electronic states (96 atoms): 92 s on one H100.", "r²SCAN+rVV10 single points in our DFT code, with a search for lower electronic states and Berry phases (96 atoms): 270 s on 8 vCPUs (AMD EPYC 9755).", "r²SCAN single points in our DFT code, with a search for lower electronic states and Berry phases (96 atoms): 266 s on 8 vCPUs (AMD EPYC 9755).", "PBEsol single points in our DFT code, with a search for lower electronic states and Berry phases (96 atoms): 193 s on 8 vCPUs (AMD EPYC 9755).", "LDA single points in our DFT code, with a search for lower electronic states and Berry phases (96 atoms): 186 s on 8 vCPUs (AMD EPYC 9755)."]}